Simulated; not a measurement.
{"formula": "Y3CuO6", "space_group": "P-1", "property": "refractive index and optical absorption", "method": {"name": "r²SCAN by independent particles, moved to HSE06's gap, without excitons, local fields, phonons or spin–orbit coupling", "program": "dft", "known_error": "In our test on pyrite, in which so large a shift was set by d levels, this method put the edge of absorption over 1 eV too high."}, "notes": ["The onsets share the error of HSE06's gap. In our one test on a compound with trivalent Cu, Ag or Au, the mixed-valent AgO, HSE06's gap was a few tenths of an eV narrower than the measured one, though it often overstates other metals' gaps between d levels.", "Coordinates of k are in the reciprocal axes of the conventional cell.", "The remaining notes are on the crystal's structure and ground state.", "In our tests on oxides and fluorides of Cu or Ag that is beyond divalent, the gap in r²SCAN was typically 45 to 65% narrower than HSE06's, which may itself be too wide."], "caution": "Some of these results are doubtful; see the notes after them.", "structure": {"cell": {"a": 3.578, "b": 5.394, "c": 6.826, "alpha": 91.11, "beta": 102.28, "gamma": 91.51}, "sites": [["Y", "1a", 0, 0, 0], ["Y", "2i", 0.3908, 0.468, 0.73], ["Cu", "1b", 0, 0, 0.5], ["O", "2i", 0.1236, 0.8049, 0.3019], ["O", "2i", 0.15, 0.2904, 0.3881], ["O", "2i", 0.4798, 0.7428, 0.9788]], "relaxed_in": "r²SCAN", "starting_structure": "a calculated one from the Open Quantum Materials Database"}, "values": {"refractive_index_at_long_wavelengths": 2.17, "electronic_permittivity": 4.72, "refractive_index_at_589_nm": 2.34, "refractive_index_at_589_nm_by_polarisation": {"at 36° from a": 1.98, "at 29° from c": 2.44, "at 18° from b": 2.57}, "birefringence_at_long_wavelengths": 0.401, "birefringence_at_589_nm": 0.584, "abbe_number": null, "onset_of_direct_absorption_at_1_per_μm_eV": 2.56, "onset_above_band_gap_eV": 0.3, "onset_of_direct_absorption_at_10_per_μm_eV": 2.87, "direct_absorption_at_589_nm_per_μm": 0, "efficiency_of_an_ideal_solar_cell_0.5_μm_thick_by_direct_absorption_percent": 9.9}, "ground_state": {"method": "r²SCAN", "program": "dft", "energy_above_hull_meV_per_atom": 20, "magnetic_order": "none"}, "notes_on_the_results": {"notes": ["The shift to HSE06's gap, of 1.19 eV, is probably set by d or f levels. It would then be false for the other transitions, and this spectrum far from the real one.", "Every transition is moved up by 1.19 eV, which makes the least direct gap 2.51 eV, as in HSE06. The band gap in HSE06 is 2.26 eV, and without phonons nothing is absorbed between the two.", "The transition across r²SCAN's least direct gap, at the zone-boundary point k = (0, 0.5, 0), is forbidden or nearly so: its Kane energy 2|p|²/m is under 0.01 eV. The first transition at that point whose mean Kane energy is 1 eV or more lies 1.79 eV higher.", "Some polarisation reaches 1 per μm at 2.53 eV, and at 2.82 eV all of them do, a spread of 0.30 eV.", "Up to 10 eV, the mean ε₂, smoothed, has peaks of 4.5 at 3.3 eV, 3.1 at 5.9 eV and 5.0 at 9.1 eV.", "The mean index rises by 0.2748 from 656 to 486 nm, for an Abbe number of 4.9, which doesn't count, since the crystal absorbs at or near those wavelengths.", "Sunlight (AM1.5G) offers 9.6 mA/cm² above the band gap of 2.26 eV, of which a film 500 nm thick on a mirror, with no reflection at its front, absorbs 5.5. With only the radiative loss of a perfect absorber with that gap, a film's efficiency would be 9.9%.", "If this gap lies between the filled and the empty d levels of Cu, HSE06 may overstate it, since in pyrite it sets such levels over 1 eV farther apart than GW does (Zhang and Jiang, 2021, Front. Chem. 9, 747972). The onsets would then be too high, and the index too low.", "In hindsight, the test on AgO probably shows no error of HSE06's."]}, "run_times": {"this_property": ["HSE06 single point with band energies (10 atoms, 128 k-points, bands at 1 k-point): 73 s on 16 vCPUs (AMD EPYC).", "r²SCAN single point with independent-particle optics, 2 runs (10 atoms, 128 k-points): 14 s (1 k-point for the optics, 29 empty bands) and 2.5 min (44 empty bands) on 4 vCPUs (AMD EPYC).", "Together these used 30 vCPU-minutes."]}}